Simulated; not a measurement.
{"formula": "ZnO", "space_group": "Pm-3n", "property": "relaxed structure and formation energy", "method": {"name": "r²SCAN", "program": "dft", "known_error": "On oxides and halides in our tests, it missed measured formation enthalpies by 0.07 eV per atom and volumes by 1% on average. Its competing phases and elements may have used any of our builds. Put on one zero, their energies agreed within 0.13 meV per atom in nine of ten, but about one magnetic run in fifty ended in another state."}, "notes": ["A learned potential took the relaxation's first steps, and DFT finished it. No distortion of lower symmetry was looked for, except any that an order of spins or orbitals brings, so the crystal may be unstable against one.", "The hull is built from a list of measured and predicted phases of these elements, in the same method. Most of those were relaxed by a learned potential and then loosely by DFT, which in a few left the potential's cell as it was.", "The formation energy is relative to hcp Zn and O₂ molecules.", "The gap of an oxide of Zn, Cd, In or tetravalent Sn in r²SCAN is often half the real one."], "values": {"formation_energy_eV_per_atom": -1.534, "energy_above_hull_meV_per_atom": 102, "cohesive_energy_eV_per_atom": 3.69, "band_gap_eV": 1.38, "gap_is_direct": true, "least_direct_gap_eV": 1.38, "density_g_per_cm3": 4.67, "volume_Å3_per_atom": 14.48, "magnetic_order": "none", "dimensions_of_bonding": 3, "is_polar": false, "nearest_neighbours_Å": {"Zn–O": 1.97}, "neighbours": {"Zn": "4 O at 1.97 Å [ZnO₄ tetrahedron, angles 90 to 120°]", "O": "4 Zn at 1.97 Å"}, "shortest_distances_of_other_pairs_Å": {"Zn–Zn": 2.79}, "lowest_mixture_of_other_formulas": [{"formula": "ZnO2", "space_group": "Pa-3", "share_of_atoms": 0.75, "formation_energy_eV_per_atom": -0.887, "structure_is_from": "the Materials Project"}, {"formula": "Zn", "share_of_atoms": 0.25}], "energy_above_that_mixture_meV_per_atom": -869}, "measured": ["Measured on ZnO (hexagonal): band gap 3.2 eV (300 K, direct).", "Measured on ZnO (P63mc): band gap 3.2 eV (300 K).", "Measured on ZnO (phase not stated): band gap 3.2 eV (probably optical gap).", "Measured on ZnO (hexagonal, P63mc): band gap 3.3 eV.", "Measured on ZnO (hexagonal): band gap 3.44 eV (direct, at low temperature).", "Measured on ZnO (P63mc): cohesive energy 174 kcal/mol (four-coordinate structure).", "Measured on ZnO (P63mc): cohesive energy 728.18 kJ/mol (standard enthalpy of atomisation at 298 K).", "Measured on ZnO (zincite, P63mc): density 5.675 g/cm³ (at STP).", "Measured on ZnO (P63mc): density 5.6 g/cm³ (pigment).", "Measured on ZnO (zincite, P63mc): density 5.6 g/cm³ (synthetic).", "Measured on ZnO (zincite, P63mc): formation enthalpy -348.3 kJ/mol (298 K).", "Measured on ZnO (zincite, P63mc): formation enthalpy -83.7 kcal/mol (298 K).", "Measured on ZnO (P63mc): volume 11.90 Å³/atom (293 K, diffraction).", "Measured on ZnO (P63mc): volume 11.80 Å³/atom (diffraction)."], "structure": {"cell": {"a": 5.58}, "sites": [["Zn", "6c", 0.25, 0, 0.5], ["O", "6d", 0.25, 0.5, 0]], "relaxed_in": "r²SCAN", "before_relaxation": {"source": "a calculated one from the Open Quantum Materials Database", "space_group": "Pm-3n", "cell": {"a": 5.607}, "sites": [["Zn", "6c", 0.25, 0, 0.5], ["O", "6d", 0.25, 0.5, 0]]}}, "notes_on_the_results": {"notes": ["Through its 4 O, Zn shares edges with 2 Zn, and corners with 8 Zn (Zn–O–Zn 120°).", "The crystal lies 102 meV per atom above another structure of this formula, a measured one (COD 2300450) in space group P6_3mc. That structure has a formation energy of −1.636 eV per atom and 11.8 Å³ per atom, and is listed with 4 atoms in its primitive cell. On its own mesh of k-points, that structure's gap is 1.2 eV in r²SCAN.", "No moments survive from a start with parallel spins.", "The band gap is direct, at Γ."]}, "run_times": {"relaxation_and_ground_state": ["The learned potential PET-MAD, first guess at the structure, which DFT may not use (12 atoms): 14 s on 4 vCPUs (AMD EPYC).", "r²SCAN single point, 2 runs (12 atoms): 7 s (54 k-points, spin-polarised) and 7 s (256 k-points) on 4 vCPUs (Intel Xeon).", "r²SCAN relaxation (12 atoms, 54 k-points, 4 steps): 8 s on 4 vCPUs (Intel Xeon).", "r²SCAN single point with band energies, 3 runs (12 atoms, 54 k-points): from 4 s (bands at 2 k-points) to 10 s (bands at 36 k-points) on 4 vCPUs, summing to 24 s.", "Together these used 4.0 vCPU-minutes."]}}